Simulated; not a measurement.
{"formula": "RbCu2VS4", "space_group": "Ama2", "property": "relaxed structure and ground state", "method": {"name": "AM05", "program": "VASP 6.6.1", "in_general": "The crystal is relaxed with density functional theory in VASP, a plane-wave PAW code, using AM05, a GGA functional, with spin. DFT starts from a learned potential's guess (PET-MAD or PET-OMat) where that lies near the starting structure, and from the starting structure too where the guess goes far. A few collinear magnetic orders are tried wherever a moment survives, and the relaxation keeps the starting symmetry unless such an order lowers it. All this is at 0 K, for perfectly ordered crystals, without zero-point energy, spin–orbit coupling, a Hubbard U or long-range dispersion forces. VASP gives the energies, forces and stresses, and our own optimiser moves the atoms and the cell, with the stress corrected for the finite cutoff."}, "values": {"volume_Å3_per_atom": 22.99, "density_g_per_cm3": 3.54, "band_gap_eV": 1.14, "least_direct_gap_eV": 1.25, "magnetic_order": "none"}, "structure": {"cell": {"a": 7.417, "b": 18.523, "c": 5.355}, "sites": [["Rb", "4b", 0.25, 0.1836, 0], ["Cu", "4a", 0, 0, 0.2561], ["Cu", "4b", 0.25, 0.3977, 0.243], ["V", "4b", 0.25, 0.3956, 0.7436], ["S", "4b", 0.25, 0.302, 0.5061], ["S", "4b", 0.25, 0.4939, 0.5093], ["S", "8c", 0.0106, 0.3962, 0.9789]], "relaxed_in": "AM05", "starting_structure": "a measured one from the Crystallography Open Database", "before_relaxation": {"space_group": "Ama2", "cell": {"a": 7.382, "b": 18.187, "c": 5.413}, "sites": [["Rb", "4b", 0.25, 0.1822, 0], ["Cu", "4a", 0, 0, 0.2703], ["Cu", "4b", 0.25, 0.3943, 0.2479], ["V", "4b", 0.25, 0.3911, 0.7486], ["S", "4b", 0.25, 0.296, 0.5118], ["S", "4b", 0.25, 0.4924, 0.5159], ["S", "8c", 0.0076, 0.3908, 0.9807]]}}, "measured": ["Measured at an unlisted temperature: a = 7.382 Å, b = 18.187 Å and c = 5.413 Å (Tillinski et al., Acta Crystallographica C, 2001; COD 2011900). The relaxed volume is 1.2% larger. In the measured cell, the relaxed fractional coordinates put every atom within 0.11 Å of its measured place."], "notes_on_the_results": {"notes": ["Relaxed RbCu₂VS₄: space group Ama2, 16 atoms in the primitive cell, 22.99 Å³ per atom, 3.54 g/cm³", "Neighbours: Rb has 9 S at 3.44 to 3.72 Å [2 more S at 4.32 Å]. Cu1 and Cu2 have 4 S at 2.26 to 2.28 Å and 2 V at 2.67 to 2.68 Å [CuS₄ tetrahedron, angles 103 to 116°]. V has 4 S (1 at 2.15, 2 at 2.18 and 1 at 2.21 Å) and 4 Cu (1 at 2.67 and 3 at 2.68 Å) [VS₄ tetrahedron]. S1 has 1 V at 2.15 Å, 1 Cu at 2.26 Å (V–S–Cu 75°) and 4 Rb (1 at 3.44, 1 at 3.49 and 2 at 3.72 Å). S2 has 1 V at 2.21 Å, 3 Cu at 2.28 Å and 1 Rb at 3.51 Å. S3 has 1 V at 2.18 Å, 2 Cu at 2.26 and 2.27 Å and 2 Rb at 3.53 and 3.70 Å. The shortest Cu–Cu distance is 3.71 Å.", "Elemental S couldn't be calculated in AM05, so there is no formation energy.", "Magnetism: no moments survive from a start with parallel spins.", "Band gap (AM05): 1.14 eV, indirect, from the zone-boundary point k = (0, 0.5, 0.5) to a point near k = (0.25, 0, 0). The least direct gap is 1.25 eV, at the zone-boundary point k = (0, 0.5, 0.5). Here k is in the reciprocal axes of the conventional cell."]}, "run_times": {"this_calculation": ["VASP, AM05 single point, 2 runs (16 atoms): 53 s (60 k-points) and 3.0 min (20 k-points, spin-polarised, light settings) on 32 vCPUs (AMD EPYC).", "The learned potential PET-OMat, finite-difference Hessian to precondition DFT's relaxation (16 atoms): 12 s on 4 vCPUs (AMD EPYC).", "VASP, AM05 relaxation (16 atoms, 20 k-points, 3 steps): 2.0 min on 32 vCPUs (Intel Xeon).", "VASP, AM05 single point with band energies (16 atoms, 36 k-points, bands at 93 k-points): 3.6 min on 32 vCPUs (Intel Xeon).", "Together these used 5.1 vCPU-hours."]}}